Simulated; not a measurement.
{"formula": "SrSiP2", "space_group": "C2/c", "property": "band gap under pressure", "method": {"name": "r²SCAN, from cells of slightly less and more volume with the shape and atoms relaxed, at 0 K", "program": "dft", "known_error": "In our tests of r²SCAN on nine mostly stiff crystals without moments, the gap's dE/d ln V was on average 1.0 eV from the measured one and its dE/dP 7 meV per GPa, though a soft crystal's error per GPa can be many times that."}, "notes": ["The remaining notes are on the crystal's structure and ground state.", "The gap in r²SCAN is typically 20 to 30% too narrow, by our tests."], "caution": "Some of these results are doubtful; see the notes after them.", "values": {"gap_slope_with_pressure_meV_per_GPa": -28.8, "gap_slope_with_log_volume_eV": 1.72, "least_direct_gap_slope_with_log_volume_eV": 1.72, "hydrostatic_bulk_modulus_GPa": 59.7}, "structure": {"cell": {"a": 10.334, "b": 10.321, "c": 14.067, "beta": 100.64}, "sites": [["Sr", "8f", 0.027, 0.1792, 0.391], ["Sr", "8f", 0.2078, 0.4475, 0.115], ["Si", "8f", 0.1026, 0.1885, 0.6613], ["Si", "8f", 0.1451, 0.4365, 0.838], ["P", "4e", 0, 0.4273, 0.25], ["P", "4e", 0, 0.9421, 0.25], ["P", "8f", 0.0382, 0.3209, 0.9361], ["P", "8f", 0.1993, 0.0564, 0.5664], ["P", "8f", 0.2425, 0.1908, 0.2477]], "relaxed_in": "r²SCAN", "starting_structure": "a calculated one from the Alexandria database"}, "ground_state": {"method": "r²SCAN", "program": "dft", "energy_above_hull_meV_per_atom": 0, "band_gap_eV": 1.15, "magnetic_order": "none"}, "notes_on_the_results": {"notes": ["With 2% less and more volume (steps of 0.02 in ln V), and the shape and atoms relaxed, the pressure changes by +1.26 and −1.13 GPa, which is a bulk modulus of 59.7 GPa. Each 1% of volume changes a by 0.38%, b by 0.34% and c by 0.29%, and the angles too.", "The r²SCAN gap changes by −36 meV when squeezed and by +33 meV when stretched, so dE/d ln V is 1.72 eV and dE/dP is −28.8 meV per GPa.", "The least direct gap changes by −36 meV when squeezed and by +33 meV when stretched, so its dE/d ln V is 1.72 eV and its dE/dP is −28.8 meV per GPa.", "Its elastic constants didn't settle whether the structure is mechanically stable, and these results are for it with its symmetry kept."]}, "run_times": {"this_property": ["r²SCAN relaxation in a fixed cell, 7 runs (32 atoms, 50 k-points): from 23 s (3 steps) to 32 s (5 steps) on 16 vCPUs (AMD EPYC), summing to 3.2 min.", "r²SCAN single point with band energies, 3 runs (32 atoms, 16 k-points): from 16 s (bands at 33 k-points) to 23 s (bands at 42 k-points) on 16 vCPUs (AMD EPYC), summing to 55 s.", "Together these used 66 vCPU-minutes."]}}